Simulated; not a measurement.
{"formula": "Li3Sr3La5O12", "space_group": "Pm", "property": "relaxed structure and formation energy", "method": {"name": "r²SCAN", "program": "dft", "known_error": "On oxides and halides in our tests, it missed measured formation enthalpies by 0.07 eV per atom and volumes by 1% on average. Its competing phases and elements may have used any of our builds. Put on one zero, their energies agreed within 0.13 meV per atom in nine of ten, but about one magnetic run in fifty ended in another state."}, "notes": ["A learned potential took the relaxation's first steps, and DFT finished it. No distortion of lower symmetry was looked for, except any that an order of spins or orbitals brings, so the crystal may be unstable against one.", "The hull is built from a list of measured and predicted phases of these elements, in the same method. Most of those were relaxed by a learned potential and then loosely by DFT, which in a few left the potential's cell as it was.", "A label such as Li1 counts that element's sites, in the structure's order.", "The relaxed crystal is itself among the listed phases, one from the Materials Project.", "The gap in r²SCAN is typically 20 to 30% too narrow, by our tests."], "structure": {"cell": {"a": 6.885, "b": 3.571, "c": 13.528, "beta": 90.25}, "sites": [["Li", "1a", 0, 0, 0], ["Li", "1a", 0.493, 0, 0.2325], ["Li", "1b", 0.7472, 0.5, 0.5042], ["Sr", "1a", 0.0434, 0, 0.598], ["Sr", "1a", 0.5226, 0, 0.6489], ["Sr", "1b", 0.2064, 0.5, 0.1496], ["La", "1a", 0.3601, 0, 0.8963], ["La", "1a", 0.8732, 0, 0.3279], ["La", "1b", 0.3629, 0.5, 0.4091], ["La", "1b", 0.7031, 0.5, 0.0797], ["La", "1b", 0.8705, 0.5, 0.822], ["O", "1a", 0.0836, 0, 0.7824], ["O", "1a", 0.246, 0, 0.2981], ["O", "1a", 0.4459, 0, 0.0907], ["O", "1a", 0.6131, 0, 0.4573], ["O", "1a", 0.7473, 0, 0.9439], ["O", "1a", 0.9262, 0, 0.1419], ["O", "1b", 0.1218, 0.5, 0.9701], ["O", "1b", 0.3097, 0.5, 0.5758], ["O", "1b", 0.5013, 0.5, 0.8088], ["O", "1b", 0.6271, 0.5, 0.2585], ["O", "1b", 0.7991, 0.5, 0.6434], ["O", "1b", 0.9842, 0.5, 0.4282]], "relaxed_in": "r²SCAN", "before_relaxation": {"source": "a calculated one from the Alexandria database", "space_group": "Pm", "cell": {"a": 6.942, "b": 3.589, "c": 13.621, "beta": 90.34}, "sites": [["Li", "1a", 0, 0, 0], ["Li", "1a", 0.4942, 0, 0.2343], ["Li", "1b", 0.7458, 0.5, 0.5033], ["Sr", "1a", 0.0438, 0, 0.6011], ["Sr", "1a", 0.5248, 0, 0.6476], ["Sr", "1b", 0.2055, 0.5, 0.1492], ["La", "1a", 0.3589, 0, 0.8957], ["La", "1a", 0.8731, 0, 0.3283], ["La", "1b", 0.3607, 0.5, 0.4093], ["La", "1b", 0.7007, 0.5, 0.0816], ["La", "1b", 0.8681, 0.5, 0.8241], ["O", "1a", 0.0787, 0, 0.7843], ["O", "1a", 0.2455, 0, 0.2998], ["O", "1a", 0.4471, 0, 0.0915], ["O", "1a", 0.6105, 0, 0.4567], ["O", "1a", 0.7459, 0, 0.944], ["O", "1a", 0.9245, 0, 0.1426], ["O", "1b", 0.1259, 0.5, 0.9693], ["O", "1b", 0.3088, 0.5, 0.5755], ["O", "1b", 0.499, 0.5, 0.8092], ["O", "1b", 0.6296, 0.5, 0.2592], ["O", "1b", 0.7991, 0.5, 0.6445], ["O", "1b", 0.9834, 0.5, 0.4268]]}}, "values": {"formation_energy_eV_per_atom": -3.146, "energy_above_hull_meV_per_atom": 25, "cohesive_energy_eV_per_atom": 5.92, "band_gap_eV": 3.35, "gap_is_direct": false, "least_direct_gap_eV": 3.47, "density_g_per_cm3": 5.84, "volume_Å3_per_atom": 14.46, "magnetic_order": "none", "dimensions_of_bonding": 3, "is_polar": true, "nearest_neighbours_Å": {"Li–O": 1.9, "La–O": 2.29, "Sr–O": 2.49}, "neighbours": {"Li1 and Li2": "4 O at 1.90 to 2.04 Å [LiO₄ tetrahedron, angles 99 to 125°]", "Li3": "4 O (1 at 1.91, 1 at 1.93 and 2 at 2.11 Å) [LiO₄ tetrahedron, uneven bonds, angles 102 to 116°]", "Sr1": "7 O (5 at 2.51 to 2.58 and 2 at 2.94 Å) [1 more O at 3.51 Å]", "Sr2": "7 O at 2.51 to 2.81 Å", "Sr3": "7 O at 2.49 to 2.70 Å [1 more O at 3.24 Å]", "La1, La3 and La4": "7 O at 2.29 to 2.74 Å [more O from 3.25 Å]", "La2 and La5": "7 O at 2.37 to 2.64 Å", "O1": "3 La (2 at 2.37 and 1 at 2.44 Å) and 1 Sr at 2.51 Å", "O2, O3 and O6": "1 Li at 1.92 to 1.99 Å, 3 La at 2.47 to 2.69 Å and 2 Sr at 2.56 to 2.70 Å", "O4 and O7": "2 Li at 2.01 to 2.11 Å (116 to 125° apart), 3 La at 2.51 to 2.64 Å and 1 Sr at 2.49 to 2.67 Å", "O5": "1 Li at 1.90 Å and 5 La (4 at 2.58 and 1 at 2.74 Å)", "O8": "1 La at 2.29 Å and 4 Sr (2 at 2.51 and 2 at 2.58 Å)", "O9": "3 La (2 at 2.35 and 1 at 2.55 Å) and 2 Sr at 2.81 Å", "O10": "2 Li at 2.04 Å (122° apart) and 4 La (1 at 2.48, 2 at 2.63 and 1 at 2.74 Å)", "O11": "1 Li at 1.91 Å, 1 La at 2.46 Å and 4 Sr (2 at 2.53 and 2 at 2.61 Å)", "O12": "1 Li at 1.93 Å, 3 La (2 at 2.37 and 1 at 2.62 Å) and 2 Sr at 2.94 Å"}, "shortest_distances_of_other_pairs_Å": {"Li–La": 2.85, "Li–Sr": 2.88, "Sr–Sr": 3.37, "Sr–La": 3.53, "Li–Li": 3.57, "La–La": 3.57}, "lowest_mixture_of_other_formulas": [{"formula": "LiSrLaO3", "space_group": "Pnma", "share_of_atoms": 0.783, "formation_energy_eV_per_atom": -3.028, "structure_is_from": "OQMD"}, {"formula": "La2O3", "space_group": "P-3m1", "share_of_atoms": 0.217, "formation_energy_eV_per_atom": -3.683, "structure_is_from": "the Materials Project"}], "energy_above_that_mixture_meV_per_atom": 25}, "notes_on_the_results": {"notes": ["Through their 4 O, Li1 and Li2 each share edges with 2 Sr and 5 La, and corners with 2 Li (Li–O–Li 122 to 125°) and 4 La. Through its 4 O, Li3 shares edges with 4 Sr and 3 La, and corners with 2 Li (Li–O–Li 116°) and 4 La. Through their 7 O, Sr1 and Sr2 each share faces with 2 Sr, edges with 2 Li, 2 Sr and 5 La, and corners with 4 Sr and 3 La. Through its 7 O, Sr3 shares faces with 2 Sr, edges with 4 Li and 7 La, and corners with 7 La. Through its 7 O, each La shares faces with 0 to 2 La, edges with 1 to 4 Li, 2 to 5 Sr and 5 to 8 La, and corners with 0 to 4 Li, 1 to 4 Sr and 0 to 3 La.", "The formation energy is relative to bcc Li, fcc Sr (ferromagnetic in r²SCAN, unlike the real metal; the moments lower that metal by about 8 meV per Sr atom), double hcp La and O₂ molecules.", "Another structure of this formula, one from the Materials Project in space group Pm too, lies 4 meV per atom below the crystal, which counts as a tie, and has nearly the same volume.", "No moments survive from a start with parallel spins.", "The band gap is indirect, from the zone-boundary point k = (0.5, 0.5, −0.5) to Γ. The least direct gap lies at Γ. Here k is in the reciprocal axes of the conventional cell."]}, "run_times": {"relaxation_and_ground_state": ["The learned potential PET-MAD, first guess at the structure, which DFT may not use (23 atoms): 16 s on 4 vCPUs (AMD EPYC).", "r²SCAN single point (23 atoms, 30 k-points, spin-polarised): 47 s on 4 vCPUs (Intel Xeon).", "r²SCAN single point (23 atoms, 112 k-points): 24 s on 16 vCPUs (Intel Xeon).", "r²SCAN relaxation (23 atoms, 30 k-points, 7 steps): 29 s on 16 vCPUs (Intel Xeon).", "r²SCAN single point with band energies, 2 runs (23 atoms, 30 k-points): 16 s (bands at 21 k-points) and 45 s (bands at 64 k-points) on 16 vCPUs (Intel Xeon).", "Together these used 35 vCPU-minutes."]}}